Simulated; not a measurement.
{"formula": "FeAu8", "space_group": "I4/mmm", "property": "electric field gradients and quadrupole couplings", "method": {"name": "r²SCAN", "program": "dft", "known_error": "These runs use the DFT code's usual PAW data, as the ground state did."}, "notes": ["The gradients are for atoms at rest. Vzz is the tensor's principal value of largest size. A coupling is the size of eQVzz/h, for the isotope's tabulated quadrupole moment Q (Stone, IAEA, INDC(NDS)-0833, 2021). A site's number counts its element's sites in the structure's order.", "Spin–orbit coupling is left out, which can move the gradients at and beside Au. In our tests it moved some heavy elements' by next to nothing, and Bi's in Bi₂Se₃ by over half.", "The remaining notes are on the crystal's structure and ground state.", "r²SCAN puts the magnetic metals Cr, Fe and Co too low in energy beside many of their compounds, so one that has been made can seem unstable, most of all where that element is among its competing phases.", "r²SCAN can give a metal moments that are too large, or that the real one lacks, and can choose the wrong order."], "caution": "Some of these results are doubtful; see the notes after them.", "structure": {"cell": {"a": 8.783, "c": 4}, "sites": [["Fe", "2a", 0, 0, 0], ["Au", "8h", 0.3383, 0.3383, 0], ["Au", "8i", 0.3297, 0, 0]], "relaxed_in": "r²SCAN", "starting_structure": "a calculated one from the Alexandria database"}, "values": {"sites": {"Fe": {"Vzz_1e21_V_per_m2": -2.21, "asymmetry": 0.32}, "Au1": {"Vzz_1e21_V_per_m2": -4.36, "asymmetry": 0.5, "Vzz_axis": "at 79° to its shortest bond (to Fe)", "isotope": "197Au", "quadrupole_coupling_size_MHz": 57.6, "highest_NQR_line_MHz": 30.0}, "Au2": {"Vzz_1e21_V_per_m2": 3.28, "asymmetry": 0.85, "isotope": "197Au", "quadrupole_coupling_size_MHz": 43.4, "highest_NQR_line_MHz": 24.2}}}, "ground_state": {"method": "r²SCAN", "program": "dft", "energy_above_hull_meV_per_atom": 43, "magnetic_order": "antiferromagnetic"}, "notes_on_the_results": {"notes": ["At Au2, a coarser mesh of k-points changes the gradient by 8%.", "By Löwdin's projections in the DFT code, Au1's d orbitals hold 9.76 electrons, and dxy + dx²−y² − (dxz + dyz)/2 − dz² is 0.00, with z along the axis of Vzz; Au2's d orbitals hold 9.77 electrons, and dxy + dx²−y² − (dxz + dyz)/2 − dz² is +0.01, with z along the axis of Vzz. These counts move charge from anions to cations, so they compare only between sites with like neighbours, and to about 0.03 electron. A positive imbalance makes Vzz more positive, but uneven p orbitals, which aren't counted, often outweigh it.", "The gradient at Au1 and Au2 is less sure than the known error says. Those of linear gold(I) were 11 to 38% too small, and those of square-planar gold(III) up to 1.9 mm/s off, most of all where the measured one is near zero.", "At Fe, a coarser mesh of k-points may change the gradient by up to a quarter, or by 0.04 × 10²¹ V/m² where it is small.", "The gradients are those of the magnetic state, whose order, uneven filling of the orbitals or slight distortion can give a site a gradient or an asymmetry that the structure's symmetry forbids. Where it makes a site's atoms differ, the largest is given. Vzz runs from −3.08 to +3.28 at Au2. An NQR line leaves out the hyperfine field of that order, which would split it.", "Where the asymmetry is near 1, Vzz's sign and axis say little.", "The remaining notes are on the crystal's structure and ground state.", "In its magnetic order, a distortion strains the crystal by up to 0.9% and shifts atoms by up to 0.02 Å, which is averaged out in the structure that is given."]}, "run_times": {"this_property": ["r²SCAN single point with electric field gradients (18 atoms, 700 k-points, spin-polarised): 3.4 min on 16 vCPUs (Intel Xeon).", "r²SCAN single point with electric field gradients on a coarser k-mesh as a check (18 atoms, 300 k-points, spin-polarised): 2.6 min on 16 vCPUs (Intel Xeon).", "r²SCAN single point (18 atoms, 300 k-points, spin-polarised): 2.0 min on 16 vCPUs (Intel Xeon).", "Together these used 2.1 vCPU-hours."]}}